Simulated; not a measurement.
{"formula": "FeIn(BO3)2", "space_group": "R-3", "property": "surface energy and band edges", "of": {"face": "(2 -1 -1 6)", "termination": "O, with B at 1.01 Å, O at 1.45 Å, O at 1.54 Å, O at 1.72 Å, FeIn at 1.82 Å and O at 2.11 Å beneath it as cut"}, "method": {"name": "r²SCAN+U (U = 2.5 eV on Fe) on a slab, with HSE06 for the band edges that are marked so", "program": "dft", "known_error": "Magnets with a gap are untested, and on ten faces of other crystals ionisation energies were on average 0.8 eV too low in r²SCAN and 0.4 eV off in HSE06, and up to 1.7 and 1.1 too low. No slab in those tests had a U."}, "notes": ["The slab was started in the crystal's magnetic order, and no other was tried at the face.", "The band edges are the crystal's own, and leave out the face's states in the gap.", "The moments are sizes, for each element's outermost atoms, however deep those lie. Each is within a sphere whose radius is about 0.4 of its atom's shortest bond, so a change in that bond at the face changes the value by that alone.", "The cut isn't flat, but goes round some atoms.", "The cut breaks 10.6 In–O (2.18 Å) and 7.1 Fe–O (2.03 Å) bonds per nm², for the two new faces together.", "With a U, the d or f electrons at a face may have several states, and no other was sought.", "The slab is bare and stoichiometric. A learned potential (PET-OMat) chose its cut and starting positions, from which r²SCAN+U relaxed it, with its middle held. A reconstruction may have been missed.", "The remaining notes are on the crystal's structure and ground state.", "In our tests on oxides, the gap in r²SCAN with a U missed measured ones by 0.5 eV on average, and was about as often too wide as too narrow.", "r²SCAN+U can choose the wrong magnetic order, or give one to a crystal that really has none."], "caution": "Some of these results are doubtful; see the notes after them.", "values": {"surface_energy_J_per_m2": 1.18, "ionisation_energy_eV": 7.05, "electron_affinity_eV": 4.43, "ionisation_energy_hse06_eV": 7.83, "electron_affinity_hse06_eV": 4.12, "gap_at_face_eV": 2.3, "filled_surface_states_above_valence_top_eV": 0.32, "tensile_surface_stress_averaged_over_directions_N_per_m": 0.7, "outer_atoms_move_out_from_slab_middle_A": {"O": -1.69}, "moment_within_spheres_of_topmost_atoms_μB": {"Fe": 3.84}, "their_moment_within_spheres_in_the_crystal_μB": {"Fe": 4.08}}, "structure": {"cell": {"a": 4.74, "c": 15.019}, "sites": [["Fe", "3a", 0, 0, 0], ["In", "3b", 0, 0, 0.5], ["B", "6c", 0, 0, 0.2541], ["O", "18f", 0.0162, 0.2981, 0.7468]], "relaxed_in": "r²SCAN+U (U = 2.5 eV on Fe)", "starting_structure": "a calculated one, made by putting other elements into a structure from the Materials Project or the Crystallography Open Database and relaxing it with the learned potential PET-OMat", "slab": {"atoms": 100, "thickness_A": 17.2, "surface_cell": {"a": 7.42, "b": 8.21, "gamma": 111.7}}}, "ground_state": {"method": "r²SCAN+U", "program": "dft", "energy_above_hull_meV_per_atom": 3, "magnetic_order": "antiferromagnetic"}, "notes_on_the_results": {"notes": ["Relaxing moves O atoms by up to 2.1 Å, so the values are of a face that has rearranged, and may no longer end as it was cut."]}, "run_times": {"this_property": ["The learned potential PET-OMat, first guess at the structure, which DFT may not use (20 atoms): 9 s on 4 vCPUs (Intel Xeon).", "The learned potential PET-OMat, screening and relaxations of candidate slabs, 4 runs: from 1.9 min (at most 96 atoms, 1 face) to 11 min (at most 200 atoms, 5 faces) on 16 vCPUs, summing to 18 min.", "r²SCAN+U relaxation in a fixed cell (40 atoms, 12 k-points, spin-polarised, cell with vacuum, 5 steps): 5 s on one H100 GPU.", "r²SCAN+U relaxation in a fixed cell, 7 runs (spin-polarised, cell with vacuum): from 21 s (40 atoms, 12 k-points, 5 steps) to 2.3 min (100 atoms, 6 k-points, 5 steps) on 16 vCPUs, summing to 9.1 min.", "r²SCAN+U single point, 3 runs (spin-polarised): from 15 s (20 atoms, 80 k-points) to 74 s (40 atoms, 15 k-points, cell with vacuum) on 4 vCPUs, summing to 2.0 min.", "r²SCAN+U single point, 12 runs (spin-polarised): from 9 s (20 atoms, 63 k-points) to 2.5 min (100 atoms, 9 k-points, cell with vacuum) on 16 vCPUs, summing to 8.6 min.", "r²SCAN+U single point with band energies, 5 runs (spin-polarised): from 8 s (20 atoms, 48 k-points, bands at 1 k-point) to 7.2 min (100 atoms, 9 k-points, bands at 20 k-points, cell with vacuum) on 16 vCPUs, summing to 15 min.", "HSE06 single point with band energies (20 atoms, 48 k-points, bands at 1 k-point, spin-polarised): 44 s on 16 vCPUs (Intel Xeon).", "HSE06 single point, 4 runs (spin-polarised, cell with vacuum): from 48 s (40 atoms, 6 k-points) to 2.2 min (40 atoms, 9 k-points) on 16 vCPUs, summing to 6.0 min.", "Together these used 16 vCPU-hours and 5 s of an H100.", "These runs were for 4 cuts of its faces together."]}}